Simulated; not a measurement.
{"formula": "AlCrSe3", "space_group": "Cmc2_1", "property": "effective masses", "method": {"name": "r²SCAN+rVV10 without spin–orbit coupling or phonons, as the bare bands' conductivity masses, averaged over each edge's carriers at 300 K", "program": "The DFT code and BoltzTraP2 26.3.1", "known_error": "We have no test on magnets, whose masses depend strongly on the functional."}, "notes": ["The layers lie in the ac plane.", "A carrier's mass is the harmonic mean over directions.", "The distance to the next band is the least at one k-point, among the states within 0.1 eV of the edge.", "A density-of-states mass is that of one band with both spins which would hold as many carriers.", "The moments are held in their order, which a real crystal may have lost at 300 K. Another order, even of nearly the same energy, can halve or double a heavy mass.", "Coordinates of k are in the reciprocal axes of the conventional cell.", "The remaining notes are on the crystal's structure and ground state.", "Without a U, the gap in r²SCAN+rVV10 of a compound with moments on an open d shell can be several times too narrow.", "r²SCAN+rVV10 can choose the wrong magnetic order, or give one to a crystal that really has none."], "caution": "The crystal's structure or ground state is in some doubt; see the notes after the results.", "structure": {"cell": {"a": 3.771, "b": 19.368, "c": 6.14}, "sites": [["Al", "4a", 0, 0.1205, 0], ["Cr", "4a", 0, 0.329, 0.0694], ["Se", "4a", 0, 0.1082, 0.38], ["Se", "4a", 0, 0.2272, 0.7981], ["Se", "4a", 0, 0.4337, 0.3329]], "relaxed_in": "r²SCAN+rVV10", "starting_structure": "a calculated one, made by putting other elements into a structure from the Materials Project or the Crystallography Open Database and relaxing it with the learned potential PET-OMat"}, "values": {"electron_mass_mₑ": 0.92, "electron_masses_by_direction_mₑ": {"along c": 0.62, "along b": 1.1, "along a": 1.3}, "electron_mass_within_layers_mₑ": 0.84, "electron_density_of_states_mass_mₑ": 0.9, "effective_density_of_conduction_states_at_300_K_per_cm3": 2.1e+19, "conduction_bottom_at": "near k = (0.37, 1, 0)", "distance_to_the_next_conduction_band_of_its_spin_eV": 0.17, "distance_to_the_conduction_bottom_of_the_other_spin_eV": 1.09, "hole_mass_mₑ": 1.4, "hole_masses_by_direction_mₑ": {"along b": 0.84, "along c": 1.9, "along a": 2.2}, "hole_mass_within_layers_mₑ": 2.0, "hole_density_of_states_mass_mₑ": 1.3, "effective_density_of_valence_states_at_300_K_per_cm3": 3.9e+19, "valence_top_at": "Γ", "distance_to_the_next_valence_band_of_its_spin_eV": 0.0, "distance_to_the_valence_top_of_the_other_spin_eV": 0.09}, "ground_state": {"method": "r²SCAN+rVV10", "program": "dft", "energy_above_hull_meV_per_atom": 18, "magnetic_order": "ferromagnetic", "kind_of_order_is_decided_in_this_method": false}, "notes_on_the_results": {"notes": ["The remaining notes are on the crystal's structure and ground state.", "The crystal lies 18 meV per atom above another structure of this formula, one built by analogy with a form of GaCrSe₃, in space group Pnma.", "The magnetic order is undecided, since the lowest states are too close to rank with confidence.", "The gap depends on the order: in r²SCAN+rVV10 and on the same k-points, another state, with opposed spins and no net moment, has a gap that is 0.36 eV wider."]}, "run_times": {"this_property": ["r²SCAN+rVV10 single point with band energies, 6 runs (10 atoms, 160 k-points, spin-polarised): from 20 s (bands at 62 k-points) to 43 s (bands at 320 k-points) on 16 vCPUs (AMD EPYC), summing to 3.1 min.", "BoltzTraP2, band interpolation and Boltzmann transport (10 atoms, 8 bands, 577 irreducible k-points): 28 s on 4 vCPUs (AMD EPYC).", "Together these used 51 vCPU-minutes."]}}